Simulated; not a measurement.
{"formula": "Bi2Se3", "space_group": "R-3c", "property": "Bader charges", "method": {"name": "r²SCAN+rVV10, with Bader's analysis of the density", "program": "our DFT code", "known_error": "In our tests on over 100 crystals, our DFT code's and VASP's mean charges of an element differed by 0.01 e in the median, and by about 0.3 e at most, in perchlorates, where our DFT code's match a calculation with all the electrons."}, "notes": ["A Bader charge is not an oxidation state: in a salt it's usually smaller, and in an alloy it also counts how the atoms share the space.", "Our own script averages the atoms' charges, and gives any maximum of the density on a bond between two like atoms of a non-metal or metalloid to those atoms.", "The values leave out spin–orbit coupling.", "The remaining notes are on the crystal's structure and ground state.", "The ground state's two gaps alone don't show whether spin–orbit coupling has inverted the bands.", "Without spin–orbit coupling, the gap in r²SCAN+rVV10 of a compound of Pb, Bi or Po can be far wider than the real one, as it is in PbTe and Bi₂Te₃.", "With spin–orbit coupling a gap in r²SCAN+rVV10 is usually too narrow, unless the bands are inverted, so it needn't be nearer the real one than the gap without."], "structure": {"cell": {"a": 7.387, "c": 19.641}, "sites": [["Bi", "12c", 0, 0, 0.1515], ["Se", "18e", 0.2985, 0, 0.25]], "relaxed_in": "r²SCAN+rVV10", "starting_structure": "a calculated one from the Alexandria database"}, "values": {"mean_charges_e": {"Bi": 1.2, "Se": -0.8}, "mean_basin_volumes_Å3": {"Bi": 24.5, "Se": 35.1}}, "ground_state": {"method": "r²SCAN+rVV10", "program": "our DFT code", "energy_above_hull_meV_per_atom": 76, "magnetic_order": "none"}, "notes_on_the_results": {"notes": ["The remaining notes are on the crystal's structure and ground state.", "The crystal lies 76 meV per atom above another structure of this formula, a measured one (COD 9011965) in space group R-3m."]}, "run_times": {"this_property": ["Our DFT code, r²SCAN+rVV10 single point with Bader charges (10 atoms, 5×5×5 k-mesh): 21 s on 4 vCPUs (AMD EPYC)."]}}